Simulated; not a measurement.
{"material": "amorphous La₀.₇Be₀.₃O₁.₃₅ on 4H-SiC", "family": "amorphous insulators on GaN and silicon carbide", "design": {"channel": "4H-SiC", "host": "La", "guest": "Be", "share": 0.3, "nitrogen": 0}, "what": "one periodic stack of amorphous La₀.₇Be₀.₃O₁.₃₅ and 4H-SiC(0001), with two interfaces", "formula": "Be12La28C120H24O66Si120", "method": "Quenched from the melt with the learned potential PET-MAD, and partly relaxed in r²SCAN with the channel's inner planes held. The barriers use this stack's line-up, HSE06 edges for the channel, and dielectric-dependent PBE0 edges for the vibrating glass. The channel is two mirrored halves, whose backs are capped with hydrogen and face each other across a gap.", "check_against_measurements": {"summary": "Barriers for holes were compared with 18 photoemission values from three groups, mostly of simple oxides on GaN. A change of insulator within one group's values was 0.63 eV off, against 1.03 eV for predicting no change, but among the metal oxides alone it was hardly better than predicting no change. Barriers for electrons failed the same check (1.6 eV off, no better than no change), and oxynitrides, the interface's own dipole and the other properties are unchecked.", "properties": {"barrier for holes": {"bar": "missed, with an error in a change of 0.63 eV, where 0.5 was allowed and predicting no change gives 1.03", "least_change_taken_as_resolved": "0.65 eV"}}, "failed": {"barrier for electrons": "an error in a change of 1.63 eV, against a bar of 0.50 and 1.60 for predicting no change"}}, "known_limit": "Against 12 measured cases on GaN and SiC, ten of this method's conduction edges were within about 0.8 eV, as often high as low. MgO's was about 3 eV too low, and that of an oxide of Al and Ti 1.5 eV too high. So a change in the barrier for electrons between insulators was no better than predicting none.", "caveats": ["By our own rule, a cell is partly crystallised if its cations' strongest Bragg peak is over half a perfect crystal's. Glassy ones have 0.15 to 0.4 of it, and some lie between.", "The hybrid's gaps of these glasses can miss those of real films by about 2 eV either way. Silica's is 9.9 eV against a measured 8.9 (Afanas'ev and Stesmans, 2000), and MgO's barriers on GaN are 2.3 eV for holes and 0.1 for electrons, against a measured 1.2 and 2.8 (Supardan and colleagues, 2019)."], "quench_ps": 13.8, "partly_crystallised": false, "strongest_bragg_peak_of_the_cations": 0.237, "barriers_ev": {"electrons": 0.551, "holes": 1.988}, "r2scan_gap_at_one_k_point_ev": 1.889, "largest_force_left_ev_angstrom": 0.324, "structure_from_learned_potential": {"lattice_angstrom": [[9.228, 5.328, 0.0], [-9.228, 5.328, 0.0], [0.0, 0.0, 45.416]], "sites_fractional": [["Si", 0.9989, 0.5035, 0.6059], ["Si", 0.1648, 0.8376, 0.6044], ["Si", 0.9966, 0.0016, 0.6033], ["Si", 0.1657, 0.3355, 0.6045], ["Si", 0.3346, 0.6668, 0.6057], ["Si", 0.3312, 0.1677, 0.6062], ["Si", 0.503, 0.5028, 0.6045], ["Si", 0.6677, 0.833, 0.5965], ["Si", 0.4974, 0.9992, 0.6032], ["Si", 0.6658, 0.3339, 0.6037], ["Si", 0.8359, 0.6737, 0.6032], ["Si", 0.8259, 0.1618, 0.6039], ["C", 0.1676, 0.6686, 0.5914], ["C", 0.3326, 0.0023, 0.5902], ["C", 0.1661, 0.1685, 0.5905], ["C", 0.3344, 0.5018, 0.5905], ["C", 0.498, 0.8327, 0.5892], ["C", 0.4983, 0.3336, 0.5906], ["C", 0.6668, 0.6656, 0.5882], ["C", 0.8329, 0.0022, 0.588], ["C", 0.6635, 0.1661, 0.5894], ["C", 0.8336, 0.5028, 0.5904], ["C", 0.0007, 0.8374, 0.589], ["C", 0.996, 0.3333, 0.5912], ["Si", 0.1666, 0.6666, 0.549], ["Si", 0.333, 0.0009, 0.5485], ["Si", 0.1672, 0.1672, 0.5487], ["Si", 0.3333, 0.5002, 0.5487], ["Si", 0.499, 0.8328, 0.5475], ["Si", 0.499, 0.3329, 0.5487], ["Si", 0.6666, 0.6659, 0.5471], ["Si", 0.8338, 0.0008, 0.5469], ["Si", 0.6661, 0.1668, 0.548], ["Si", 0.8338, 0.5005, 0.5485], ["Si", 0.0006, 0.8341, 0.5479], ["Si", 0.9992, 0.3336, 0.5489], ["C", 0.1667, 0.5, 0.5342], ["C", 0.3333, 0.8333, 0.5342], ["C", 0.1667, 1.0, 0.5342], ["C", 0.3333, 0.3333, 0.5342], ["C", 0.5, 0.6667, 0.5342], ["C", 0.5, 0.1667, 0.5342], ["C", 0.6667, 0.5, 0.5342], ["C", 0.8333, 0.8333, 0.5342], ["C", 0.6667, 1.0, 0.5342], ["C", 0.8333, 0.3333, 0.5342], ["C", 0.0, 0.6667, 0.5342], ["C", 0.0, 0.1667, 0.5342], ["Si", 0.1667, 0.5, 0.4925], ["Si", 0.3333, 0.8333, 0.4925], ["Si", 0.1667, 1.0, 0.4925], ["Si", 0.3333, 0.3333, 0.4925], ["Si", 0.5, 0.6667, 0.4925], ["Si", 0.5, 0.1667, 0.4925], ["Si", 0.6667, 0.5, 0.4925], ["Si", 0.8333, 0.8333, 0.4925], ["Si", 0.6667, 1.0, 0.4925], ["Si", 0.8333, 0.3333, 0.4925], ["Si", 0.0, 0.6667, 0.4925], ["Si", 0.0, 0.1667, 0.4925], ["C", 0.1667, 0.6667, 0.4786], ["C", 0.3333, 0.0, 0.4786], ["C", 0.1667, 0.1667, 0.4786], ["C", 0.3333, 0.5, 0.4786], ["C", 0.5, 0.8333, 0.4786], ["C", 0.5, 0.3333, 0.4786], ["C", 0.6667, 0.6667, 0.4786], ["C", 0.8333, 0.0, 0.4786], ["C", 0.6667, 0.1667, 0.4786], ["C", 0.8333, 0.5, 0.4786], ["C", 0.0, 0.8333, 0.4786], ["C", 0.0, 0.3333, 0.4786], ["Si", 0.1667, 0.6667, 0.4371], ["Si", 0.3333, 0.0, 0.4371], ["Si", 0.1667, 0.1667, 0.4371], ["Si", 0.3333, 0.5, 0.4371], ["Si", 0.5, 0.8333, 0.4371], ["Si", 0.5, 0.3333, 0.4371], ["Si", 0.6667, 0.6667, 0.4371], ["Si", 0.8333, 0.0, 0.4371], ["Si", 0.6667, 0.1667, 0.4371], ["Si", 0.8333, 0.5, 0.4371], ["Si", 0.0, 0.8333, 0.4371], ["Si", 0.0, 0.3333, 0.4371], ["C", 1.0, 0.5, 0.4233], ["C", 0.1667, 0.8333, 0.4233], ["C", 0.0, 0.0, 0.4233], ["C", 0.1667, 0.3333, 0.4233], ["C", 0.3333, 0.6667, 0.4233], ["C", 0.3333, 0.1667, 0.4233], ["C", 0.5, 0.5, 0.4233], ["C", 0.6667, 0.8333, 0.4233], ["C", 0.5, 1.0, 0.4233], ["C", 0.6667, 0.3333, 0.4233], ["C", 0.8333, 0.6667, 0.4233], ["C", 0.8333, 0.1667, 0.4233], ["Si", 1.0, 0.5, 0.3816], ["Si", 0.1667, 0.8333, 0.3816], ["Si", 0.0, 0.0, 0.3816], ["Si", 0.1667, 0.3333, 0.3816], ["Si", 0.3333, 0.6667, 0.3816], ["Si", 0.3333, 0.1667, 0.3816], ["Si", 0.5, 0.5, 0.3816], ["Si", 0.6667, 0.8333, 0.3816], ["Si", 0.5, 1.0, 0.3816], ["Si", 0.6667, 0.3333, 0.3816], ["Si", 0.8333, 0.6667, 0.3816], ["Si", 0.8333, 0.1667, 0.3816], ["C", 0.1667, 0.6667, 0.3678], ["C", 0.3333, 0.0, 0.3678], ["C", 0.1667, 0.1667, 0.3678], ["C", 0.3333, 0.5, 0.3678], ["C", 0.5, 0.8333, 0.3678], ["C", 0.5, 0.3333, 0.3678], ["C", 0.6667, 0.6667, 0.3678], ["C", 0.8333, 0.0, 0.3678], ["C", 0.6667, 0.1667, 0.3678], ["C", 0.8333, 0.5, 0.3678], ["C", 0.0, 0.8333, 0.3678], ["C", 0.0, 0.3333, 0.3678], ["H", 0.1667, 0.6667, 0.3442], ["H", 0.3333, 0.0, 0.3442], ["H", 0.1667, 0.1667, 0.3442], ["H", 0.3333, 0.5, 0.3442], ["H", 0.5, 0.8333, 0.3442], ["H", 0.5, 0.3333, 0.3442], ["H", 0.6667, 0.6667, 0.3442], ["H", 0.8333, 0.0, 0.3442], ["H", 0.6667, 0.1667, 0.3442], ["H", 0.8333, 0.5, 0.3442], ["H", 0.0, 0.8333, 0.3442], ["H", 0.0, 0.3333, 0.3442], ["Si", 0.9997, 0.5034, 0.9987], ["Si", 0.169, 0.8353, 0.9995], ["Si", 0.9983, 0.0019, 0.9989], ["Si", 0.1676, 0.3378, 0.9992], ["Si", 0.3414, 0.6728, 0.9998], ["Si", 0.3336, 0.1688, 0.9997], ["Si", 0.4973, 0.5, 0.0018], ["Si", 0.6692, 0.8381, 0.0011], ["Si", 0.5062, 0.0063, 0.9995], ["Si", 0.6601, 0.3374, 0.0009], ["Si", 0.8267, 0.6676, 0.9993], ["Si", 0.8364, 0.167, 0.0019], ["C", 0.1687, 0.6681, 0.0127], ["C", 0.3352, 0.0027, 0.0131], ["C", 0.166, 0.1683, 0.0126], ["C", 0.3324, 0.5025, 0.0141], ["C", 0.5034, 0.8391, 0.0141], ["C", 0.4959, 0.3335, 0.0153], ["C", 0.6637, 0.6683, 0.0144], ["C", 0.8354, 0.0012, 0.0152], ["C", 0.6701, 0.1734, 0.0137], ["C", 0.8323, 0.5027, 0.0129], ["C", 0.9992, 0.8343, 0.0124], ["C", 0.0015, 0.3378, 0.0134], ["Si", 0.1669, 0.6667, 0.0549], ["Si", 0.3336, 0.0004, 0.0551], ["Si", 0.1665, 0.1669, 0.0549], ["Si", 0.3328, 0.5003, 0.0555], ["Si", 0.5004, 0.8343, 0.0555], ["Si", 0.499, 0.3329, 0.0561], ["Si", 0.6663, 0.667, 0.0557], ["Si", 0.8339, 0.9999, 0.056], ["Si", 0.6671, 0.1678, 0.0555], ["Si", 0.8335, 0.5005, 0.0551], ["Si", 0.9998, 0.8336, 0.0548], ["Si", 0.0006, 0.3346, 0.0553], ["C", 0.1667, 0.5, 0.0692], ["C", 0.3333, 0.8333, 0.0692], ["C", 0.1667, 1.0, 0.0692], ["C", 0.3333, 0.3333, 0.0692], ["C", 0.5, 0.6667, 0.0692], ["C", 0.5, 0.1667, 0.0692], ["C", 0.6667, 0.5, 0.0692], ["C", 0.8333, 0.8333, 0.0692], ["C", 0.6667, 1.0, 0.0692], ["C", 0.8333, 0.3333, 0.0692], ["C", 0.0, 0.6667, 0.0692], ["C", 0.0, 0.1667, 0.0692], ["Si", 0.1667, 0.5, 0.1109], ["Si", 0.3333, 0.8333, 0.1109], ["Si", 0.1667, 1.0, 0.1109], ["Si", 0.3333, 0.3333, 0.1109], ["Si", 0.5, 0.6667, 0.1109], ["Si", 0.5, 0.1667, 0.1109], ["Si", 0.6667, 0.5, 0.1109], ["Si", 0.8333, 0.8333, 0.1109], ["Si", 0.6667, 1.0, 0.1109], ["Si", 0.8333, 0.3333, 0.1109], ["Si", 0.0, 0.6667, 0.1109], ["Si", 0.0, 0.1667, 0.1109], ["C", 0.1667, 0.6667, 0.1248], ["C", 0.3333, 0.0, 0.1248], ["C", 0.1667, 0.1667, 0.1248], ["C", 0.3333, 0.5, 0.1248], ["C", 0.5, 0.8333, 0.1248], ["C", 0.5, 0.3333, 0.1248], ["C", 0.6667, 0.6667, 0.1248], ["C", 0.8333, 0.0, 0.1248], ["C", 0.6667, 0.1667, 0.1248], ["C", 0.8333, 0.5, 0.1248], ["C", 0.0, 0.8333, 0.1248], ["C", 0.0, 0.3333, 0.1248], ["Si", 0.1667, 0.6667, 0.1663], ["Si", 0.3333, 0.0, 0.1663], ["Si", 0.1667, 0.1667, 0.1663], ["Si", 0.3333, 0.5, 0.1663], ["Si", 0.5, 0.8333, 0.1663], ["Si", 0.5, 0.3333, 0.1663], ["Si", 0.6667, 0.6667, 0.1663], ["Si", 0.8333, 0.0, 0.1663], ["Si", 0.6667, 0.1667, 0.1663], ["Si", 0.8333, 0.5, 0.1663], ["Si", 0.0, 0.8333, 0.1663], ["Si", 0.0, 0.3333, 0.1663], ["C", 1.0, 0.5, 0.1801], ["C", 0.1667, 0.8333, 0.1801], ["C", 0.0, 0.0, 0.1801], ["C", 0.1667, 0.3333, 0.1801], ["C", 0.3333, 0.6667, 0.1801], ["C", 0.3333, 0.1667, 0.1801], ["C", 0.5, 0.5, 0.1801], ["C", 0.6667, 0.8333, 0.1801], ["C", 0.5, 1.0, 0.1801], ["C", 0.6667, 0.3333, 0.1801], ["C", 0.8333, 0.6667, 0.1801], ["C", 0.8333, 0.1667, 0.1801], ["Si", 1.0, 0.5, 0.2218], ["Si", 0.1667, 0.8333, 0.2218], ["Si", 0.0, 0.0, 0.2218], ["Si", 0.1667, 0.3333, 0.2218], ["Si", 0.3333, 0.6667, 0.2218], ["Si", 0.3333, 0.1667, 0.2218], ["Si", 0.5, 0.5, 0.2218], ["Si", 0.6667, 0.8333, 0.2218], ["Si", 0.5, 1.0, 0.2218], ["Si", 0.6667, 0.3333, 0.2218], ["Si", 0.8333, 0.6667, 0.2218], ["Si", 0.8333, 0.1667, 0.2218], ["C", 0.1667, 0.6667, 0.2356], ["C", 0.3333, 0.0, 0.2356], ["C", 0.1667, 0.1667, 0.2356], ["C", 0.3333, 0.5, 0.2356], ["C", 0.5, 0.8333, 0.2356], ["C", 0.5, 0.3333, 0.2356], ["C", 0.6667, 0.6667, 0.2356], ["C", 0.8333, 0.0, 0.2356], ["C", 0.6667, 0.1667, 0.2356], ["C", 0.8333, 0.5, 0.2356], ["C", 0.0, 0.8333, 0.2356], ["C", 0.0, 0.3333, 0.2356], ["H", 0.1667, 0.6667, 0.2592], ["H", 0.3333, 0.0, 0.2592], ["H", 0.1667, 0.1667, 0.2592], ["H", 0.3333, 0.5, 0.2592], ["H", 0.5, 0.8333, 0.2592], ["H", 0.5, 0.3333, 0.2592], ["H", 0.6667, 0.6667, 0.2592], ["H", 0.8333, 0.0, 0.2592], ["H", 0.6667, 0.1667, 0.2592], ["H", 0.8333, 0.5, 0.2592], ["H", 0.0, 0.8333, 0.2592], ["H", 0.0, 0.3333, 0.2592], ["O", 0.2952, 0.9725, 0.6995], ["O", 0.1029, 0.3572, 0.8938], ["Be", 0.8834, 0.9809, 0.8431], ["La", 0.1624, 0.9361, 0.8555], ["O", 0.628, 0.5851, 0.8676], ["Be", 0.3018, 0.749, 0.8764], ["O", 0.3445, 0.1828, 0.9629], ["O", 0.506, 0.0105, 0.7608], ["O", 0.6549, 0.4191, 0.7484], ["O", 0.327, 0.4561, 0.817], ["O", 0.8281, 0.4798, 0.902], ["La", 0.2683, 0.9746, 0.7507], ["O", 0.5138, 0.6864, 0.6968], ["O", 0.8052, 0.1356, 0.6392], ["La", 0.1884, 0.7172, 0.6773], ["O", 0.9958, 0.5043, 0.9618], ["O", 0.4966, 0.983, 0.639], ["O", 0.6662, 0.3287, 0.6395], ["O", 0.0662, 0.9898, 0.7452], ["O", 0.3158, 0.1954, 0.8526], ["La", 0.4901, 0.4723, 0.7778], ["Be", 0.4828, 0.3413, 0.9506], ["O", 0.8245, 0.7787, 0.9008], ["Be", 0.3774, 0.1811, 0.8222], ["La", 0.5958, 0.6649, 0.9295], ["O", 0.5295, 0.3027, 0.8149], ["O", 0.0038, 0.3629, 0.8229], ["O", 0.733, 0.2413, 0.7952], ["Be", 0.6877, 0.3485, 0.8081], ["O", 0.9937, 0.0471, 0.8181], ["La", 0.9809, 0.7234, 0.9291], ["O", 0.4369, 0.7232, 0.8948], ["O", 0.5227, 0.5193, 0.64], ["O", 0.5226, 0.0203, 0.9641], ["O", 0.8333, 0.6896, 0.6383], ["La", 0.981, 0.498, 0.8642], ["La", 0.9163, 0.5761, 0.7441], ["O", 0.1675, 0.3454, 0.6402], ["O", 0.1638, 0.9792, 0.9076], ["La", 0.1369, 0.27, 0.8462], ["La", 0.3615, 0.9695, 0.9276], ["O", 0.6878, 0.8527, 0.9651], ["Be", 0.8776, 0.9415, 0.8977], ["Be", 0.5128, 0.3351, 0.7294], ["O", 0.3681, 0.257, 0.7481], ["O", 0.0206, 0.4282, 0.7516], ["La", 0.6131, 0.861, 0.6623], ["La", 0.1664, 0.1842, 0.9263], ["La", 0.7768, 0.2892, 0.9363], ["La", 0.202, 0.5409, 0.9299], ["La", 0.5203, 0.0076, 0.8105], ["La", 0.6461, 0.0107, 0.8811], ["La", 0.4898, 0.7834, 0.7408], ["La", 0.7361, 0.1933, 0.7421], ["Be", 0.8852, 0.6427, 0.8192], ["O", 0.2158, 0.7081, 0.7445], ["La", 0.5708, 0.3447, 0.8748], ["O", 0.3269, 0.1623, 0.6424], ["Be", 0.8375, 0.2683, 0.8214], ["O", 0.3652, 0.6791, 0.9641], ["O", 0.1158, 0.2148, 0.6966], ["O", 0.753, 0.2092, 0.851], ["O", 0.8049, 0.4793, 0.825], ["O", 0.4479, 0.3571, 0.9167], ["O", 0.1586, 0.8466, 0.64], ["O", 0.8066, 0.6636, 0.9635], ["O", 0.9832, 0.0063, 0.9624], ["O", 0.1742, 0.8353, 0.9634], ["O", 0.303, 0.5128, 0.7532], ["Be", 0.7908, 0.6923, 0.8708], ["O", 0.7924, 0.3416, 0.6996], ["O", 0.5815, 0.1638, 0.9055], ["O", 0.8078, 0.0065, 0.9174], ["O", 0.9989, 0.5096, 0.6423], ["O", 0.6339, 0.3408, 0.9647], ["O", 0.6364, 0.7103, 0.7654], ["O", 0.841, 0.1504, 0.9661], ["O", 0.3084, 0.0269, 0.8093], ["O", 0.4932, 0.4855, 0.9658], ["O", 0.9779, 0.002, 0.6385], ["La", 0.9659, 0.3056, 0.6722], ["O", 0.5085, 0.3527, 0.6963], ["La", 0.5179, 0.1458, 0.6752], ["La", 0.1176, 0.2355, 0.745], ["O", 0.3897, 0.9201, 0.867], ["O", 0.9214, 0.7238, 0.8502], ["O", 0.9716, 0.691, 0.7003], ["O", 0.9463, 0.7118, 0.7894], ["La", 0.8704, 0.8947, 0.7774], ["Be", 0.8258, 0.002, 0.9524], ["Be", 0.1743, 0.538, 0.7338], ["O", 0.4349, 0.7686, 0.8006], ["O", 0.1702, 0.5095, 0.6997], ["O", 0.7151, 0.8993, 0.8426], ["O", 0.1695, 0.3439, 0.963], ["La", 0.111, 0.0045, 0.6759], ["O", 0.8646, 0.0876, 0.7543], ["La", 0.7504, 0.523, 0.6732], ["O", 0.3535, 0.6778, 0.6417], ["La", 0.1949, 0.5733, 0.7944], ["La", 0.3524, 0.4488, 0.6774], ["La", 0.4809, 0.6672, 0.8444], ["O", 0.2302, 0.6395, 0.8487], ["O", 0.6124, 0.9985, 0.7012], ["O", 0.9752, 0.0313, 0.8725], ["O", 0.1679, 0.7084, 0.8999]]}, "structure_after_r2scan": {"lattice_angstrom": [[9.228, 5.328, 0.0], [-9.228, 5.328, 0.0], [0.0, 0.0, 45.416]], "sites_fractional": [["Si", 0.999, 0.4989, 0.6062], ["Si", 0.1658, 0.8328, 0.6046], ["Si", 0.9987, 0.9994, 0.6047], ["Si", 0.1687, 0.3333, 0.6043], ["Si", 0.3357, 0.6629, 0.6047], ["Si", 0.3325, 0.1641, 0.6068], ["Si", 0.5014, 0.4981, 0.6038], ["Si", 0.6677, 0.8314, 0.5919], ["Si", 0.4991, 0.9969, 0.6029], ["Si", 0.6649, 0.3302, 0.6037], ["Si", 0.8363, 0.6724, 0.6041], ["Si", 0.8264, 0.1613, 0.6038], ["C", 0.1677, 0.6649, 0.5913], ["C", 0.333, 0.9988, 0.5905], ["C", 0.1669, 0.1654, 0.5909], ["C", 0.3349, 0.4988, 0.5898], ["C", 0.499, 0.8305, 0.5886], ["C", 0.4982, 0.3304, 0.5904], ["C", 0.6671, 0.6641, 0.5885], ["C", 0.8342, 1.0, 0.5886], ["C", 0.6643, 0.1644, 0.5891], ["C", 0.8335, 0.501, 0.5911], ["C", 0.0014, 0.8351, 0.5897], ["C", 0.9978, 0.3309, 0.5912], ["Si", 0.1662, 0.6655, 0.5491], ["Si", 0.3331, 0.0007, 0.5488], ["Si", 0.1675, 0.1662, 0.549], ["Si", 0.3329, 0.4991, 0.5484], ["Si", 0.4985, 0.8326, 0.5467], ["Si", 0.4985, 0.3318, 0.5488], ["Si", 0.6667, 0.6649, 0.5467], ["Si", 0.8349, 0.0012, 0.5467], ["Si", 0.6661, 0.167, 0.548], ["Si", 0.8342, 0.5004, 0.5489], ["Si", 0.0011, 0.8338, 0.5484], ["Si", 0.9994, 0.3334, 0.549], ["C", 0.1667, 0.5, 0.5342], ["C", 0.3333, 0.8333, 0.5342], ["C", 0.1667, 1.0, 0.5342], ["C", 0.3333, 0.3333, 0.5342], ["C", 0.5, 0.6667, 0.5342], ["C", 0.5, 0.1667, 0.5342], ["C", 0.6667, 0.5, 0.5342], ["C", 0.8333, 0.8333, 0.5342], ["C", 0.6667, 1.0, 0.5342], ["C", 0.8333, 0.3333, 0.5342], ["C", 0.0, 0.6667, 0.5342], ["C", 0.0, 0.1667, 0.5342], ["Si", 0.1667, 0.5, 0.4925], ["Si", 0.3333, 0.8333, 0.4925], ["Si", 0.1667, 1.0, 0.4925], ["Si", 0.3333, 0.3333, 0.4925], ["Si", 0.5, 0.6667, 0.4925], ["Si", 0.5, 0.1667, 0.4925], ["Si", 0.6667, 0.5, 0.4925], ["Si", 0.8333, 0.8333, 0.4925], ["Si", 0.6667, 1.0, 0.4925], ["Si", 0.8333, 0.3333, 0.4925], ["Si", 0.0, 0.6667, 0.4925], ["Si", 0.0, 0.1667, 0.4925], ["C", 0.1667, 0.6667, 0.4786], ["C", 0.3333, 0.0, 0.4786], ["C", 0.1667, 0.1667, 0.4786], ["C", 0.3333, 0.5, 0.4786], ["C", 0.5, 0.8333, 0.4786], ["C", 0.5, 0.3333, 0.4786], ["C", 0.6667, 0.6667, 0.4786], ["C", 0.8333, 0.0, 0.4786], ["C", 0.6667, 0.1667, 0.4786], ["C", 0.8333, 0.5, 0.4786], ["C", 0.0, 0.8333, 0.4786], ["C", 0.0, 0.3333, 0.4786], ["Si", 0.1667, 0.6667, 0.4371], ["Si", 0.3333, 0.0, 0.4371], ["Si", 0.1667, 0.1667, 0.4371], ["Si", 0.3333, 0.5, 0.4371], ["Si", 0.5, 0.8333, 0.4371], ["Si", 0.5, 0.3333, 0.4371], ["Si", 0.6667, 0.6667, 0.4371], ["Si", 0.8333, 0.0, 0.4371], ["Si", 0.6667, 0.1667, 0.4371], ["Si", 0.8333, 0.5, 0.4371], ["Si", 0.0, 0.8333, 0.4371], ["Si", 0.0, 0.3333, 0.4371], ["C", 1.0, 0.5, 0.4233], ["C", 0.1667, 0.8333, 0.4233], ["C", 0.0, 0.0, 0.4233], ["C", 0.1667, 0.3333, 0.4233], ["C", 0.3333, 0.6667, 0.4233], ["C", 0.3333, 0.1667, 0.4233], ["C", 0.5, 0.5, 0.4233], ["C", 0.6667, 0.8333, 0.4233], ["C", 0.5, 1.0, 0.4233], ["C", 0.6667, 0.3333, 0.4233], ["C", 0.8333, 0.6667, 0.4233], ["C", 0.8333, 0.1667, 0.4233], ["Si", 1.0, 0.5, 0.3816], ["Si", 0.1667, 0.8333, 0.3816], ["Si", 0.0, 0.0, 0.3816], ["Si", 0.1667, 0.3333, 0.3816], ["Si", 0.3333, 0.6667, 0.3816], ["Si", 0.3333, 0.1667, 0.3816], ["Si", 0.5, 0.5, 0.3816], ["Si", 0.6667, 0.8333, 0.3816], ["Si", 0.5, 1.0, 0.3816], ["Si", 0.6667, 0.3333, 0.3816], ["Si", 0.8333, 0.6667, 0.3816], ["Si", 0.8333, 0.1667, 0.3816], ["C", 0.1667, 0.6667, 0.3678], ["C", 0.3333, 0.0, 0.3678], ["C", 0.1667, 0.1667, 0.3678], ["C", 0.3333, 0.5, 0.3678], ["C", 0.5, 0.8333, 0.3678], ["C", 0.5, 0.3333, 0.3678], ["C", 0.6667, 0.6667, 0.3678], ["C", 0.8333, 0.0, 0.3678], ["C", 0.6667, 0.1667, 0.3678], ["C", 0.8333, 0.5, 0.3678], ["C", 0.0, 0.8333, 0.3678], ["C", 0.0, 0.3333, 0.3678], ["H", 0.1667, 0.6667, 0.3442], ["H", 0.3333, 0.0, 0.3442], ["H", 0.1667, 0.1667, 0.3442], ["H", 0.3333, 0.5, 0.3442], ["H", 0.5, 0.8333, 0.3442], ["H", 0.5, 0.3333, 0.3442], ["H", 0.6667, 0.6667, 0.3442], ["H", 0.8333, 0.0, 0.3442], ["H", 0.6667, 0.1667, 0.3442], ["H", 0.8333, 0.5, 0.3442], ["H", 0.0, 0.8333, 0.3442], ["H", 0.0, 0.3333, 0.3442], ["Si", 1.0, 0.4999, 0.9981], ["Si", 0.1681, 0.8348, 0.9993], ["Si", 0.9979, 0.9982, 0.9999], ["Si", 0.1663, 0.3319, 0.9991], ["Si", 0.3366, 0.6731, 0.9992], ["Si", 0.3342, 0.1684, 0.9998], ["Si", 0.4957, 0.4993, 0.001], ["Si", 0.6664, 0.8336, 0.0013], ["Si", 0.5056, 0.0059, 0.9999], ["Si", 0.6605, 0.3382, 0.0016], ["Si", 0.8294, 0.6667, 0.9989], ["Si", 0.8359, 0.1615, 0.0007], ["C", 0.1662, 0.6669, 0.0127], ["C", 0.335, 0.0019, 0.0131], ["C", 0.166, 0.1654, 0.0131], ["C", 0.3308, 0.502, 0.0132], ["C", 0.5017, 0.8371, 0.0139], ["C", 0.4953, 0.3339, 0.0153], ["C", 0.6641, 0.6654, 0.014], ["C", 0.8337, 0.9978, 0.0152], ["C", 0.6713, 0.1728, 0.0133], ["C", 0.8336, 0.5017, 0.0128], ["C", 0.9992, 0.8324, 0.0128], ["C", 0.0002, 0.3333, 0.0127], ["Si", 0.1664, 0.6663, 0.0548], ["Si", 0.3334, 0.0002, 0.055], ["Si", 0.1665, 0.1662, 0.0551], ["Si", 0.3326, 0.5003, 0.0551], ["Si", 0.4999, 0.8338, 0.0554], ["Si", 0.4988, 0.3332, 0.0561], ["Si", 0.6663, 0.6663, 0.0555], ["Si", 0.8335, 0.9996, 0.056], ["Si", 0.6679, 0.1679, 0.0553], ["Si", 0.8339, 0.5006, 0.055], ["Si", 0.9997, 0.833, 0.0549], ["Si", 0.0002, 0.3336, 0.0549], ["C", 0.1667, 0.5, 0.0692], ["C", 0.3333, 0.8333, 0.0692], ["C", 0.1667, 1.0, 0.0692], ["C", 0.3333, 0.3333, 0.0692], ["C", 0.5, 0.6667, 0.0692], ["C", 0.5, 0.1667, 0.0692], ["C", 0.6667, 0.5, 0.0692], ["C", 0.8333, 0.8333, 0.0692], ["C", 0.6667, 1.0, 0.0692], ["C", 0.8333, 0.3333, 0.0692], ["C", 0.0, 0.6667, 0.0692], ["C", 0.0, 0.1667, 0.0692], ["Si", 0.1667, 0.5, 0.1109], ["Si", 0.3333, 0.8333, 0.1109], ["Si", 0.1667, 1.0, 0.1109], ["Si", 0.3333, 0.3333, 0.1109], ["Si", 0.5, 0.6667, 0.1109], ["Si", 0.5, 0.1667, 0.1109], ["Si", 0.6667, 0.5, 0.1109], ["Si", 0.8333, 0.8333, 0.1109], ["Si", 0.6667, 1.0, 0.1109], ["Si", 0.8333, 0.3333, 0.1109], ["Si", 0.0, 0.6667, 0.1109], ["Si", 0.0, 0.1667, 0.1109], ["C", 0.1667, 0.6667, 0.1248], ["C", 0.3333, 0.0, 0.1248], ["C", 0.1667, 0.1667, 0.1248], ["C", 0.3333, 0.5, 0.1248], ["C", 0.5, 0.8333, 0.1248], ["C", 0.5, 0.3333, 0.1248], ["C", 0.6667, 0.6667, 0.1248], ["C", 0.8333, 0.0, 0.1248], ["C", 0.6667, 0.1667, 0.1248], ["C", 0.8333, 0.5, 0.1248], ["C", 0.0, 0.8333, 0.1248], ["C", 0.0, 0.3333, 0.1248], ["Si", 0.1667, 0.6667, 0.1663], ["Si", 0.3333, 0.0, 0.1663], ["Si", 0.1667, 0.1667, 0.1663], ["Si", 0.3333, 0.5, 0.1663], ["Si", 0.5, 0.8333, 0.1663], ["Si", 0.5, 0.3333, 0.1663], ["Si", 0.6667, 0.6667, 0.1663], ["Si", 0.8333, 0.0, 0.1663], ["Si", 0.6667, 0.1667, 0.1663], ["Si", 0.8333, 0.5, 0.1663], ["Si", 0.0, 0.8333, 0.1663], ["Si", 0.0, 0.3333, 0.1663], ["C", 1.0, 0.5, 0.1801], ["C", 0.1667, 0.8333, 0.1801], ["C", 0.0, 0.0, 0.1801], ["C", 0.1667, 0.3333, 0.1801], ["C", 0.3333, 0.6667, 0.1801], ["C", 0.3333, 0.1667, 0.1801], ["C", 0.5, 0.5, 0.1801], ["C", 0.6667, 0.8333, 0.1801], ["C", 0.5, 1.0, 0.1801], ["C", 0.6667, 0.3333, 0.1801], ["C", 0.8333, 0.6667, 0.1801], ["C", 0.8333, 0.1667, 0.1801], ["Si", 1.0, 0.5, 0.2218], ["Si", 0.1667, 0.8333, 0.2218], ["Si", 0.0, 0.0, 0.2218], ["Si", 0.1667, 0.3333, 0.2218], ["Si", 0.3333, 0.6667, 0.2218], ["Si", 0.3333, 0.1667, 0.2218], ["Si", 0.5, 0.5, 0.2218], ["Si", 0.6667, 0.8333, 0.2218], ["Si", 0.5, 1.0, 0.2218], ["Si", 0.6667, 0.3333, 0.2218], ["Si", 0.8333, 0.6667, 0.2218], ["Si", 0.8333, 0.1667, 0.2218], ["C", 0.1667, 0.6667, 0.2356], ["C", 0.3333, 0.0, 0.2356], ["C", 0.1667, 0.1667, 0.2356], ["C", 0.3333, 0.5, 0.2356], ["C", 0.5, 0.8333, 0.2356], ["C", 0.5, 0.3333, 0.2356], ["C", 0.6667, 0.6667, 0.2356], ["C", 0.8333, 0.0, 0.2356], ["C", 0.6667, 0.1667, 0.2356], ["C", 0.8333, 0.5, 0.2356], ["C", 0.0, 0.8333, 0.2356], ["C", 0.0, 0.3333, 0.2356], ["H", 0.1667, 0.6667, 0.2592], ["H", 0.3333, 0.0, 0.2592], ["H", 0.1667, 0.1667, 0.2592], ["H", 0.3333, 0.5, 0.2592], ["H", 0.5, 0.8333, 0.2592], ["H", 0.5, 0.3333, 0.2592], ["H", 0.6667, 0.6667, 0.2592], ["H", 0.8333, 0.0, 0.2592], ["H", 0.6667, 0.1667, 0.2592], ["H", 0.8333, 0.5, 0.2592], ["H", 0.0, 0.8333, 0.2592], ["H", 0.0, 0.3333, 0.2592], ["O", 0.3066, 0.9462, 0.6985], ["O", 0.1257, 0.3148, 0.8938], ["Be", 0.8723, 0.9533, 0.837], ["La", 0.1917, 0.8864, 0.8538], ["O", 0.6541, 0.553, 0.8563], ["Be", 0.3196, 0.7145, 0.8771], ["O", 0.3475, 0.1866, 0.9631], ["O", 0.5178, 0.9643, 0.758], ["O", 0.6692, 0.3546, 0.7572], ["O", 0.3304, 0.4205, 0.8174], ["O", 0.8382, 0.4537, 0.9011], ["La", 0.2727, 0.9213, 0.7505], ["O", 0.5306, 0.6703, 0.6939], ["O", 0.8068, 0.1343, 0.639], ["La", 0.2051, 0.698, 0.6761], ["O", 0.996, 0.4952, 0.9613], ["O", 0.5012, 0.9741, 0.6383], ["O", 0.6627, 0.3192, 0.6394], ["O", 0.0859, 0.9576, 0.74], ["O", 0.3247, 0.1499, 0.8495], ["La", 0.4965, 0.4364, 0.7804], ["Be", 0.4871, 0.3403, 0.9502], ["O", 0.8404, 0.7403, 0.8945], ["Be", 0.3927, 0.137, 0.8199], ["La", 0.6257, 0.6604, 0.9289], ["O", 0.5423, 0.2605, 0.8119], ["O", 0.0167, 0.3321, 0.8226], ["O", 0.7425, 0.1887, 0.7927], ["Be", 0.6896, 0.3105, 0.7929], ["O", 0.9925, 0.0036, 0.814], ["La", 0.9911, 0.69, 0.9286], ["O", 0.4423, 0.6748, 0.8948], ["O", 0.5224, 0.5128, 0.6391], ["O", 0.5246, 0.0256, 0.9644], ["O", 0.8289, 0.6888, 0.6394], ["La", 0.9968, 0.4609, 0.8653], ["La", 0.9332, 0.5287, 0.742], ["O", 0.1783, 0.3449, 0.64], ["O", 0.1786, 0.9517, 0.9044], ["La", 0.1402, 0.2229, 0.8446], ["La", 0.3698, 0.9238, 0.9276], ["O", 0.6822, 0.8415, 0.9653], ["Be", 0.8771, 0.8995, 0.8939], ["Be", 0.5332, 0.299, 0.7341], ["O", 0.3834, 0.2257, 0.7503], ["O", 0.0407, 0.3855, 0.7497], ["La", 0.6256, 0.8462, 0.66], ["La", 0.1638, 0.1457, 0.9275], ["La", 0.7585, 0.2718, 0.9388], ["La", 0.2301, 0.5092, 0.9291], ["La", 0.5437, 0.9688, 0.8079], ["La", 0.6843, 0.0123, 0.8786], ["La", 0.5062, 0.741, 0.7401], ["La", 0.7503, 0.1477, 0.7397], ["Be", 0.9203, 0.6006, 0.8133], ["O", 0.2283, 0.6698, 0.7428], ["La", 0.5778, 0.312, 0.8721], ["O", 0.3322, 0.1579, 0.6431], ["Be", 0.8467, 0.2814, 0.8188], ["O", 0.3489, 0.6876, 0.9631], ["O", 0.1343, 0.193, 0.6961], ["O", 0.7721, 0.222, 0.8522], ["O", 0.8338, 0.434, 0.8111], ["O", 0.4818, 0.3593, 0.9153], ["O", 0.1599, 0.8336, 0.6404], ["O", 0.8182, 0.6643, 0.9627], ["O", 0.9823, 0.9975, 0.9634], ["O", 0.1727, 0.8389, 0.9632], ["O", 0.3209, 0.479, 0.7509], ["Be", 0.8138, 0.648, 0.8652], ["O", 0.819, 0.3331, 0.7015], ["O", 0.5853, 0.1299, 0.9046], ["O", 0.8074, 0.9511, 0.9172], ["O", 0.9975, 0.4984, 0.6427], ["O", 0.6342, 0.3459, 0.9656], ["O", 0.6575, 0.6638, 0.7634], ["O", 0.8367, 0.1353, 0.9645], ["O", 0.3245, 0.9797, 0.808], ["O", 0.489, 0.4862, 0.9646], ["O", 0.9803, 0.9997, 0.6401], ["La", 0.9812, 0.2845, 0.672], ["O", 0.5435, 0.3424, 0.7014], ["La", 0.5249, 0.1303, 0.6749], ["La", 0.134, 0.1998, 0.7447], ["O", 0.4153, 0.8849, 0.8678], ["O", 0.9468, 0.6633, 0.8466], ["O", 0.9849, 0.6698, 0.7008], ["O", 0.9974, 0.6917, 0.7859], ["La", 0.8915, 0.8512, 0.7729], ["Be", 0.8254, 0.9823, 0.9523], ["Be", 0.1941, 0.5039, 0.7324], ["O", 0.4448, 0.7211, 0.7979], ["O", 0.1891, 0.4883, 0.6978], ["O", 0.7043, 0.8844, 0.8356], ["O", 0.1669, 0.3248, 0.9629], ["La", 0.1097, 0.9711, 0.6773], ["O", 0.8725, 0.0332, 0.7491], ["La", 0.7733, 0.5112, 0.6726], ["O", 0.3611, 0.6757, 0.6403], ["La", 0.2021, 0.5365, 0.7939], ["La", 0.3669, 0.4208, 0.6776], ["La", 0.4934, 0.6387, 0.8435], ["O", 0.2401, 0.6196, 0.8478], ["O", 0.6328, 0.9841, 0.6971], ["O", 0.9405, 0.0014, 0.8683], ["O", 0.1839, 0.6764, 0.9005]]}, "definitions": "The barrier for holes is the channel's valence edge less the insulator's, and that for electrons is the insulator's conduction edge less the channel's. By our own rule, the glass's valence edge passes over one filled level for every 20 anions, which in oxides usually puts it 0.2 to 0.7 eV under the highest, and with nitrogen can put it further. Its conduction edge passes over up to as many empty levels that are spread over fewer than ten atoms.", "run_times": ["r²SCAN and HSE06 on the channel's crystal (8 atoms): 8 s on 16 vCPUs (Intel Xeon).", "melt, quench and vibrations of the glass with PET-MAD, 6 runs (101 atoms): 2,463 to 2,629 s each on 4 vCPUs (AMD EPYC).", "r²SCAN relaxation of the glass in the DFT code, 6 runs (101 atoms): 337 to 591 s each on 16 vCPUs (AMD EPYC, Intel Xeon).", "levels of the glass in the DFT code, once with HSE06 and twice with dielectric-dependent PBE0, 6 runs (101 atoms): 236 to 787 s each on 16 vCPUs (AMD EPYC, Intel Xeon).", "melt and quench of the insulator on the channel with PET-MAD, 10 runs (274 atoms): 826 to 1,946 s each on 16 vCPUs (AMD EPYC, Intel Xeon).", "r²SCAN relaxation of the stack in the DFT code, 10 runs (370 atoms): 207 to 620 s each on 16 vCPUs (AMD EPYC, Intel Xeon)."]}